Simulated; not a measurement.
{"formula": "C26H22Br2N2O4", "space_group": "P-1", "property": "electric field gradients and quadrupole couplings", "method": {"name": "r²SCAN+rVV10", "program": "dft", "known_error": "In our tests on 74 crystals, 83 quadrupole couplings of various elements lay typically 10% from the measured ones, and within 25% four times in five, though small ones can be far off."}, "notes": ["The gradients are for atoms at rest. Vzz is the tensor's principal value of largest size. A coupling is the size of eQVzz/h, for the isotope's tabulated quadrupole moment Q (Stone, IAEA, INDC(NDS)-0833, 2021). A site's number counts its element's sites in the structure's order.", "Our tests had no ²H, and no ¹⁴N in a molecule. Where water or a CH₃, NH₃ or NH₄ group turns, a measured coupling is an average, and can be far smaller.", "The remaining notes are on the crystal's structure and ground state.", "In a crystal of molecules, the gap in r²SCAN+rVV10 was typically 35 to 45% narrower than by G₀W₀ in our tests."], "caution": "Some of these results are doubtful; see the notes after them.", "structure": {"cell": {"a": 6.992, "b": 7.424, "c": 11.077, "alpha": 95.22, "beta": 93.64, "gamma": 103.07}, "sites": [["C", "2i", 0.0036, 0.1484, 0.1379], ["C", "2i", 0.0509, 0.5822, 0.9687], ["C", "2i", 0.0758, 0.2891, 0.0655], ["C", "2i", 0.1178, 0.0271, 0.1682], ["C", "2i", 0.1814, 0.5356, 0.6405], ["C", "2i", 0.2638, 0.299, 0.0274], ["C", "2i", 0.2819, 0.4101, 0.6843], ["C", "2i", 0.2902, 0.6971, 0.6016], ["C", "2i", 0.369, 0.1722, 0.0624], ["C", "2i", 0.4018, 0.6839, 0.2626], ["C", "2i", 0.4084, 0.3925, 0.3541], ["C", "2i", 0.487, 0.4456, 0.6881], ["C", "2i", 0.4943, 0.735, 0.6029], ["H", "2i", 0.0224, 0.5067, 0.6391], ["H", "2i", 0.0674, 0.9161, 0.2243], ["H", "2i", 0.1093, 0.5341, 0.8855], ["H", "2i", 0.1416, 0.8669, 0.8293], ["H", "2i", 0.1773, 0.6644, 0.0288], ["H", "2i", 0.2, 0.2834, 0.7155], ["H", "2i", 0.2493, 0.366, 0.3519], ["H", "2i", 0.329, 0.4021, 0.9695], ["H", "2i", 0.4246, 0.1381, 0.4285], ["H", "2i", 0.4236, 0.9095, 0.1837], ["H", "2i", 0.5158, 0.1776, 0.034], ["O", "2i", 0.2223, 0.6574, 0.2618], ["O", "2i", 0.4872, 0.1732, 0.7821], ["N", "2i", 0.2984, 0.0382, 0.1313], ["Br", "2i", 0.1564, 0.874, 0.546]], "relaxed_in": "r²SCAN+rVV10", "starting_structure": "a measured one from the Crystallography Open Database"}, "values": {"sites": {"C1": {"Vzz_1e21_V_per_m2": 2.7, "asymmetry": 0.14}, "C2": {"Vzz_1e21_V_per_m2": 0.71, "asymmetry": 0.83}, "C3": {"Vzz_1e21_V_per_m2": 3.97, "asymmetry": 0.17}, "C4": {"Vzz_1e21_V_per_m2": 3.15, "asymmetry": 0.75}, "C5": {"Vzz_1e21_V_per_m2": 2.81, "asymmetry": 0.31}, "C6": {"Vzz_1e21_V_per_m2": 2.61, "asymmetry": 0.1}, "C7": {"Vzz_1e21_V_per_m2": 3.29, "asymmetry": 0.02}, "C8": {"Vzz_1e21_V_per_m2": -3.72, "asymmetry": 0.53}, "C9": {"Vzz_1e21_V_per_m2": 2.94, "asymmetry": 0.64}, "C10": {"Vzz_1e21_V_per_m2": 3.54, "asymmetry": 0.78}, "C11": {"Vzz_1e21_V_per_m2": 3.33, "asymmetry": 0.03}, "C12": {"Vzz_1e21_V_per_m2": 2.21, "asymmetry": 0.57}, "C13": {"Vzz_1e21_V_per_m2": 2.61, "asymmetry": 0.27}, "H1": {"Vzz_1e21_V_per_m2": 2.79, "asymmetry": 0.06, "isotope": "2H", "quadrupole_coupling_size_MHz": 0.193, "highest_NQR_line_MHz": 0.147}, "H2": {"Vzz_1e21_V_per_m2": 2.78, "asymmetry": 0.06, "isotope": "2H", "quadrupole_coupling_size_MHz": 0.192, "highest_NQR_line_MHz": 0.147}, "H3": {"Vzz_1e21_V_per_m2": 2.69, "asymmetry": 0.05, "isotope": "2H", "quadrupole_coupling_size_MHz": 0.186, "highest_NQR_line_MHz": 0.142}, "H4": {"Vzz_1e21_V_per_m2": 2.85, "asymmetry": 0.06, "isotope": "2H", "quadrupole_coupling_size_MHz": 0.197, "highest_NQR_line_MHz": 0.151}, "H5": {"Vzz_1e21_V_per_m2": 2.69, "asymmetry": 0.04, "isotope": "2H", "quadrupole_coupling_size_MHz": 0.186, "highest_NQR_line_MHz": 0.141}, "H6": {"Vzz_1e21_V_per_m2": 2.9, "asymmetry": 0.04, "isotope": "2H", "quadrupole_coupling_size_MHz": 0.201, "highest_NQR_line_MHz": 0.152}, "H7": {"Vzz_1e21_V_per_m2": 2.88, "asymmetry": 0.04, "isotope": "2H", "quadrupole_coupling_size_MHz": 0.199, "highest_NQR_line_MHz": 0.151}, "H8": {"Vzz_1e21_V_per_m2": 2.89, "asymmetry": 0.07, "isotope": "2H", "quadrupole_coupling_size_MHz": 0.2, "highest_NQR_line_MHz": 0.154}, "H9": {"Vzz_1e21_V_per_m2": 2.84, "asymmetry": 0.07, "isotope": "2H", "quadrupole_coupling_size_MHz": 0.196, "highest_NQR_line_MHz": 0.151}, "H10": {"Vzz_1e21_V_per_m2": 1.47, "asymmetry": 0.22, "isotope": "2H", "quadrupole_coupling_size_MHz": 0.101, "highest_NQR_line_MHz": 0.081}, "H11": {"Vzz_1e21_V_per_m2": 2.82, "asymmetry": 0.08, "isotope": "2H", "quadrupole_coupling_size_MHz": 0.195, "highest_NQR_line_MHz": 0.15}, "O1": {"Vzz_1e21_V_per_m2": -14.5, "asymmetry": 0.13, "isotope": "17O", "quadrupole_coupling_size_MHz": 8.99, "highest_NQR_line_MHz": 2.69}, "O2": {"Vzz_1e21_V_per_m2": 12.0, "asymmetry": 0.05, "isotope": "17O", "quadrupole_coupling_size_MHz": 7.4, "highest_NQR_line_MHz": 2.22}, "N": {"Vzz_1e21_V_per_m2": -7.56, "asymmetry": 0.16, "isotope": "14N", "quadrupole_coupling_size_MHz": 3.74, "highest_NQR_line_MHz": 2.95}, "Br": {"Vzz_1e21_V_per_m2": 73.2, "asymmetry": 0.07, "Vzz_axis": "towards a neighbouring C", "isotope": "79Br", "quadrupole_coupling_size_MHz": 546, "highest_NQR_line_MHz": 273}}}, "ground_state": {"method": "r²SCAN+rVV10", "program": "dft", "energy_above_hull_meV_per_atom": 229, "magnetic_order": "none"}, "notes_on_the_results": {"notes": ["By Löwdin's projections, Br's p orbital along the axis of Vzz holds 1.21 electrons, and the two across it 1.94 each on average. These counts move charge from anions to cations, so they compare only between sites with like neighbours, and to about 0.03 electron. In our tests such counts followed large changes of a gradient, but not always those of about 10%.", "Where the asymmetry is near 1, Vzz's sign and axis say little."]}, "run_times": {"this_property": ["r²SCAN+rVV10 single point with electric field gradients (56 atoms, 80 k-points): 14 s on 16 vCPUs (AMD EPYC).", "r²SCAN+rVV10 single point (56 atoms, 80 k-points): 23 s on 16 vCPUs (AMD EPYC).", "Together these used 9.9 vCPU-minutes."]}}